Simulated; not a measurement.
{"formula": "NaF", "space_group": "Fm-3m", "property": "the optical frequencies, with the atoms that move in each", "method": {"name": "lattice dynamics at Γ, starting from the crystal as relaxed in HSE06+D3", "program": "our DFT code", "run_in": "HSE06+D3", "as_run": ["Our DFT code calculated the vibrations at Γ by perturbation theory in HSE06+D3, for the relaxed crystal."], "in_general": "The harmonic frequencies at the zone centre of the primitive cell are calculated in the ground state's own method and magnetic order, for a metal or an insulator. They leave out the longitudinal shift, anharmonicity and the rest of the zone, so they can't show that a crystal is stable. Against 15 or more crystals' measurements, r²SCAN's and HSE06's highest frequency was typically 2 or 3% off, more if soft. Our DFT code gives the force constants, or VASP the forces on displaced atoms, from which our own scripts take them. The scripts impose the crystal's symmetry and the acoustic sum rule, and find the modes."}, "notes": ["Our DFT code calculated the vibrations at Γ by perturbation theory in HSE06+D3, for the relaxed crystal."], "structure": {"cell": {"a": 4.547}, "sites": [["Na", "4a", 0, 0, 0], ["F", "4b", 0.5, 0.5, 0.5]], "relaxed_in": "HSE06+D3", "starting_structure": "a measured one from the Crystallography Open Database"}, "values": {"lowest_optical_vibration_at_Γ_in_cm⁻¹": 274, "highest_vibration_at_Γ_without_the_longitudinal_shift_in_cm⁻¹": 274}, "notes_on_the_results": {"notes": ["Optical vibrations at Γ in cm⁻¹: 274 (×3). Its kinetic energy is 55% F and 45% Na. In a polar crystal these are the transverse frequencies.", "Each element's frequency in cm⁻¹, if one of its atoms moved in every primitive cell, all in step, with the other atoms held, as a root mean square over sites and directions: Na 184 and F 202. That leaves out the forces between an atom and its own copies, the nearest 3.2 Å away, so an atom that moved alone could be far faster. The root mean square of all the frequencies at Γ, with the three acoustic ones as zero, is 193 cm⁻¹."]}, "run_times": {"this_calculation": ["Our DFT code, HSE06+D3 DFPT Γ-point phonons with their ground state (2 atoms, 7×7×7 k-mesh): 7 s on 16 vCPUs (Intel Xeon)."]}}